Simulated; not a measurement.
{"formula": "Sr2Pd4Bi3", "space_group": "Cmce", "property": "plasma frequency and Fermi velocity", "method": {"name": "r²SCAN", "program": "The DFT code and BoltzTraP2 26.3.1", "known_error": "In our tests on 28 metals, its plasma frequencies missed the measured ones by 13% in the median and were mostly too high, most of all in the magnets Fe and FeSn, at 1.7 and 2.6 times the measured."}, "notes": ["BoltzTraP2 interpolated the bands from 1546 irreducible k-points. The sums over the Fermi surface are at 300 K, without spin–orbit coupling. The plasma frequency is Drude's, unscreened. All electrons are taken to have one mean free path λ, which isn't calculated. Correlations that make electrons heavier are left out."], "values": {"plasma_frequency_eV": 3.02, "rms_fermi_velocity_1e5_m_per_s": 5.07, "resistivity_times_mean_free_path_1e-16_ohm_m2": 29.7, "lowest_plasma_frequency_eV": 2.97, "highest_plasma_frequency_eV": 3.05, "resistivity_times_mean_free_path_along_best_axis_1e-16_ohm_m2": 27.9, "resistivity_times_mean_free_path_along_worst_axis_1e-16_ohm_m2": 30.8}, "structure": {"cell": {"a": 6.582, "b": 17.105, "c": 7.602}, "sites": [["Sr", "8f", 0, 0.101, 0.414], ["Pd", "8e", 0.25, 0.4256, 0.25], ["Pd", "8f", 0, 0.1664, 0.0061], ["Bi", "4a", 0, 0, 0], ["Bi", "8e", 0.25, 0.259, 0.25]], "relaxed_in": "r²SCAN", "starting_structure": "a calculated one from the Alexandria database"}, "ground_state": {"method": "r²SCAN", "program": "dft", "energy_above_hull_meV_per_atom": 45, "magnetic_order": "none"}, "notes_on_the_results": {"notes": ["The plasma frequency is 3.05 eV along a, 3.02 along c and 2.97 along b, with a root mean square of 3.02. On their own k-mesh, these sums have 0.32 states per eV and atom at the Fermi level.", "The resistivity times λ is 27.9 × 10⁻¹⁶ Ω m² along c, 30.4 along b and 30.8 along a, with a harmonic mean of 29.7."]}, "run_times": {"this_property": ["r²SCAN single point with band energies, 11 runs (18 atoms, 120 k-points): from 25 s (bands at 98 k-points) to 84 s (bands at 515 k-points) on 16 vCPUs, summing to 9.2 min.", "BoltzTraP2, band interpolation and Boltzmann transport, 5 runs (18 atoms): from 4 s (6 bands, 40 irreducible k-points) to 18 s (8 bands, 1,546 irreducible k-points) on 4 vCPUs (AMD EPYC), summing to 40 s.", "Together these used 2.5 vCPU-hours."]}}